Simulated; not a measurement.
{"formula": "La3LuSe6", "space_group": "Pnnm", "property": "relaxed structure and ground state", "method": {"name": "PBE", "program": "dft", "in_general": "The crystal is relaxed with density functional theory in a plane-wave PAW code, using PBE, a GGA functional, with spin. DFT starts from a learned potential's guess (PET-MAD or PET-OMat) where that lies near the starting structure, and from the starting structure too where the guess goes far. A few collinear magnetic orders are tried wherever a moment survives, and the relaxation keeps the starting symmetry unless such an order lowers it. All this is at 0 K, for perfectly ordered crystals, without zero-point energy, spin–orbit coupling, a Hubbard U or long-range dispersion forces."}, "structure": {"cell": {"a": 14.773, "b": 17.792, "c": 4.192}, "sites": [["La", "4g", 0.2491, 0.1014, 0], ["La", "4g", 0.3185, 0.8498, 0], ["La", "4g", 0.4523, 0.2811, 0], ["Lu", "2a", 0, 0, 0], ["Lu", "2c", 0, 0.5, 0], ["Se", "4g", 0.105, 0.2465, 0], ["Se", "4g", 0.1235, 0.8882, 0], ["Se", "4g", 0.1859, 0.71, 0], ["Se", "4g", 0.1876, 0.4774, 0], ["Se", "4g", 0.4083, 0.5779, 0], ["Se", "4g", 0.4773, 0.1048, 0]], "relaxed_in": "PBE", "starting_structure": "a measured one from the Crystallography Open Database", "before_relaxation": {"space_group": "Pnnm", "cell": {"a": 14.62, "b": 17.574, "c": 4.154}, "sites": [["La", "4g", 0.2483, 0.0998, 0], ["La", "4g", 0.3191, 0.8488, 0], ["La", "4g", 0.4509, 0.2814, 0], ["Lu", "2a", 0, 0, 0], ["Lu", "2c", 0, 0.5, 0], ["Se", "4g", 0.105, 0.2457, 0], ["Se", "4g", 0.1255, 0.8902, 0], ["Se", "4g", 0.1866, 0.7102, 0], ["Se", "4g", 0.1875, 0.4764, 0], ["Se", "4g", 0.4091, 0.5785, 0], ["Se", "4g", 0.4767, 0.1051, 0]]}}, "values": {"volume_Å3_per_atom": 27.54, "density_g_per_cm3": 6.42, "formation_energy_eV_per_atom": -1.991, "band_gap_eV": 0.47, "least_direct_gap_eV": 0.47, "magnetic_order": "none"}, "measured": ["Measured at 193 K: a = 14.620 Å, b = 17.574 Å and c = 4.154 Å (Jin et al., Inorganic Chemistry, 2007; COD 4338937). The relaxed volume is 3.2% larger. In the measured cell, the relaxed fractional coordinates put every atom within 0.05 Å of its measured place."], "notes_on_the_results": {"notes": ["Relaxed La₃LuSe₆: space group Pnnm, 40 atoms in the primitive cell, 27.54 Å³ per atom, 6.42 g/cm³", "Neighbours: La1 has 8 Se at 3.01 to 3.37 Å. La2 has 7 Se at 2.96 to 3.17 Å. La3 has 8 Se at 3.05 to 3.25 Å. Lu1 and Lu2 have 6 Se at 2.70 to 2.85 Å [LuSe₆ octahedron, angles 84 to 96°]. Se1 and Se3 have 5 La at 3.01 to 3.35 Å. Se2 has 1 Lu at 2.70 Å and 3 La (1 at 2.96 and 2 at 3.05 Å). Se4 has 1 Lu at 2.80 Å and 4 La (2 at 3.09 and 2 at 3.18 Å). Se5 and Se6 have 2 Lu at 2.83 to 2.85 Å and 3 La at 3.12 to 3.37 Å.", "Formation energy: −1.991 eV per atom, from double hcp La (space group P6_3/mmc), hcp Lu (space group P6_3/mmc) and trigonal Se (space group P3_121).", "Magnetism: no moments survive from a start with parallel spins.", "Band gap (PBE): 0.47 eV, direct, at Γ."]}, "run_times": {"this_calculation": ["The learned potential PET-MAD, first guess at the structure, which DFT may not use (40 atoms): 10 s on 4 vCPUs (AMD EPYC).", "PBE single point (40 atoms, 8 k-points, spin-polarised): 56 s on 4 vCPUs (AMD EPYC).", "PBE single point, 2 runs (40 atoms): 18 s (40 k-points) and 22 s (48 k-points) on 16 vCPUs (AMD EPYC).", "PBE relaxation (40 atoms, 16 k-points, 6 steps): 32 s on 16 vCPUs (AMD EPYC).", "PBE single point with band energies, 2 runs (40 atoms, 24 k-points): 17 s (bands at 5 k-points) and 55 s (bands at 68 k-points) on 16 vCPUs (AMD EPYC).", "Together these used 43 vCPU-minutes."]}}